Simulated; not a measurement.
{"formula": "SrTeSe3", "space_group": "Pnma", "property": "point defect", "of": {"defect": "Se vacancy", "site": ["Se", "4c", 0.4711, 0.25, 0.1231]}, "method": {"name": "DD-RSH-CAM supercell at one k-point, with the atoms held where r²SCAN+rVV10 left them after a search in PBEsol, and corrected for its size", "program": "VASP 6.6.1, with our DFT code for the band gap and the permittivities, our DFT code for the step to the valence-band top, and pydefect 0.10.1 for the correction", "known_error": "Seven anion vacancies' levels were 0.2 eV from measured ones on average. Any check of this hybrid's levels against measurement, here or in the notes, used r²SCAN's step from the supercell's highest filled level to the valence-band top. None was repeated with the hybrid's own step, which is used here. That step is calculated in our DFT code, and is taken to be the same in VASP."}, "notes": ["The remaining notes are on the crystal's structure and ground state.", "The ground state's band edges weren't searched for again with spin–orbit coupling, so its gap with that may be too wide. The ground state's two gaps alone don't show whether spin–orbit coupling has inverted the bands."], "caution": "Some of these results are doubtful; see the notes after them.", "structure": {"cell": {"a": 8.624, "b": 4.186, "c": 14.919}, "sites": [["Sr", "4c", 0.0916, 0.25, 0.1743], ["Te", "4c", 0.3311, 0.25, 0.9357], ["Se", "4c", 0.1867, 0.25, 0.7819], ["Se", "4c", 0.3603, 0.25, 0.4996], ["Se", "4c", 0.4711, 0.25, 0.1231]], "relaxed_in": "r²SCAN+rVV10", "starting_structure": "a calculated one from the Alexandria database"}, "values": {"host_band_gap_eV": 0.28, "stable_charges": [2, 0], "further_charges_may_be_stable": true, "transition_levels": [{"charges": "+2/0", "above_valence_band_eV": 0.13, "below_conduction_band_eV": 0.15}]}, "ground_state": {"method": "r²SCAN+rVV10", "program": "our DFT code", "energy_above_hull_meV_per_atom": 23, "magnetic_order": "none"}, "notes_on_the_results": {"notes": ["Those differ slightly, which adds to the error of any difference between the runs, and can by itself fail a check.", "Charges from +2 to 0 were calculated, in a supercell of 60 atoms whose images lie 9.6 Å apart. There, at one mean-value k-point, away from Γ, VASP relaxed ten defect structures with PBEsol, and then, with r²SCAN+rVV10, the best at each charge that the defect held. A relaxation stops, often at its first step in the second functional, once it is predicted to gain under 4 meV more in the first or 8 meV in the second, and that gain is counted. One that runs out of steps may have up to 50 meV left. The size correction (after Kumagai and Oba) uses a static permittivity taken as 25 to over 200 by axis. In our DFT code's perturbation theory with r²SCAN a polar vibration is too near zero in frequency to fix the permittivity, and that vibration is taken as real and very soft. That functional gives this crystal a direct gap of only 0.37 eV, so the permittivity is a rough one, from a coarse k-mesh that avoids the points of high symmetry. Of three sites it is on the one that is lowest at a charge of +2, by 0.16 and 0.57 eV in PBEsol. Its other charges were started only there, and on another site its levels may differ.", "VASP then ran DD-RSH-CAM on three of the defect's structures and on the perfect cell, with the atoms held. Those are the states that were stable in r²SCAN or might become so, and the hybrid hasn't tested any other charge. The valence-band top is the perfect cell's highest level, moved by DD-RSH-CAM's own step from its k-point to the true top, and the gap of 0.3 eV is DD-RSH-CAM's by our DFT code. These values leave out spin–orbit coupling, which narrows the ground state's gap by 0.06 eV. The step from the perfect cell's highest filled level to the valence-band top is 0.30 eV, by two DD-RSH-CAM runs in our DFT code on r²SCAN+rVV10's structures: the perfect supercell at its one k-point, and the crystal's own cell on a k-mesh. Having only one k-point shifts that level, usually downwards through the exact exchange, and counting the step from it cancels that error. DD-RSH-CAM's share of exact exchange falls from 100% at short range to 5% at long range, which is the inverse of the crystal's electronic permittivity, and is half way between at 0.4 Å.", "As the Fermi level rises through the gap, the defect's charge goes from +2 to 0. (+2/0) lies 0.13 eV above the valence-band top and 0.15 eV below the conduction-band bottom. It takes more than one electron at once (negative U), and there the charge +1 lies 0.15 eV higher by a hydrogen-like estimate. No negative state was found to be stable in the gap.", "Counting from the valence-band top, the study from r²SCAN+rVV10's energies, in HSE06's gap of 0.3 eV, has (+2/0) at 0.16 eV. That puts (+2/0) 0.19 eV below HSE06's conduction-band bottom.", "At a charge of +2, its 3 nearest Te (at first 2.84 to 3.05 Å away) move by under 0.05 Å on average, its 2 nearest Sr (at first 3.20 to 3.36 Å away) move about 0.1 Å outwards, and its 2 nearest Se (at first 3.44 Å away) move about 0.1 Å inwards. At a charge of 0, its 3 nearest Te (at first 2.84 to 3.05 Å away) move by up to 0.1 Å outwards and 0.4 Å inwards, its 2 nearest Sr (at first 3.20 to 3.36 Å away) move about 0.1 Å outwards, and its 2 nearest Se (at first 3.44 Å away) move about 0.05 Å inwards.", "No run was made at a negative charge, since the search stops where PBEsol shows no level of the defect's own for more electrons, so such a state isn't ruled out. That near the valence-band top, and at so high a charge, (+2/0) may not lie in the gap at all, given the error of the correction for the cell's size.", "The remaining notes are on the crystal's structure and ground state.", "The crystal lies 23 meV per atom above another structure of this formula, one built by analogy with a form of SrBiSe₃, in space group P2_12_12_1.", "In r²SCAN+rVV10, a gap as narrow as this crystal's is often half the real one, or less."]}, "run_times": {"this_property": ["Our DFT code, r²SCAN DFPT permittivity and Born charges with their ground state (20 atoms, 72 k-points, further k-points of its own for the field's response): 4.7 min on 16 vCPUs (Intel Xeon).", "Our DFT code, RPA@r²SCAN dielectric matrix at one q-point with its ground state (20 atoms, 2 k-points, 2,247 empty bands, 100 eV screening cutoff): 3.2 min on 16 vCPUs (Intel Xeon).", "Our DFT code, DD-RSH-CAM single point (20 atoms, 32 k-points): 5.4 min on 32 vCPUs (Intel Xeon).", "Our DFT code, DD-RSH-CAM's screened stand-in single point with band energies, 3 runs (20 atoms, 32 k-points): from 6.0 min (bands at 6 k-points) to 8.9 min (bands at 7 k-points) on 32 vCPUs (Intel Xeon), summing to 21 min.", "Our DFT code, r²SCAN single point, 2 runs (20 atoms): 15 s (16 k-points) and 29 s (72 k-points) on 4 vCPUs (AMD EPYC).", "Our DFT code, r²SCAN single point with band energies, 4 runs (20 atoms, 48 k-points): from 12 s (bands at 11 k-points) to 28 s (bands at 80 k-points) on 16 vCPUs (AMD EPYC), summing to 70 s.", "Our DFT code, r²SCAN single point with band energies (20 atoms, 32 k-points, bands at 4 k-points): 33 s on 4 vCPUs (Intel Xeon).", "Our DFT code, HSE06 single point with band energies, 3 runs (20 atoms, 32 k-points): from 7.7 min (bands at 8 k-points) to 8.8 min (bands at 7 k-points) on 32 vCPUs (Intel Xeon), summing to 24 min.", "Our DFT code, r²SCAN DFPT permittivity and Born charges with their ground state (20 atoms, 24 k-points): 16 min on 16 vCPUs (Intel Xeon).", "Our DFT code, r²SCAN DFPT Γ-point phonons with their ground state (20 atoms, 24 k-points): 89 min on 16 vCPUs (Intel Xeon).", "pydefect, finite-size charge corrections, 14 runs: 2 to 12 s each on 4 vCPUs, summing to 54 s.", "Our DFT code, DD-RSH-CAM single point of the perfect supercell for the step to the valence-band top (60 atoms, 1 k-point): 14 s on 16 vCPUs (Intel Xeon).", "Our DFT code, DD-RSH-CAM single point with band edges for the step to the valence-band top (20 atoms, 36 k-points): 21 s on 16 vCPUs (Intel Xeon).", "Its runs, timed or not, include those on the perfect crystal, and the semilocal search for the defect's structures."]}}